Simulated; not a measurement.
{"series": "SiHI* → SiH* + I*, on the clean faces of conductors", "what_changes": "the face", "about": "These values are gathered from the members' own records, and the series may have further members that aren't given here. A pair of members is compared in the methods that have both. The methods disagree on it if two put it in opposite orders, each by more than any stated margin, and it's otherwise too close to tell if one is within that margin. Signs are counted likewise. A percentage is null where the mean size is within the margin. Agreement between methods doesn't show that they're right.", "quantities": [{"quantity": "the reaction's energy, in eV", "methods_and_checks": ["Plane-wave PAW DFT. rev-vdW-DF2 made the structures and vibrations, from starts that learned potentials proposed, and r²SCAN+rVV10, optB88-vdW and RPBE are single points on those structures. optB88-vdW is close kin to rev-vdW-DF2, so their agreement shows little, and RPBE has no dispersion, so it binds large fragments too weakly. A star marks what is adsorbed. Each fragment is alone in its cell on a clean face, where a film that grows is crowded and rough. Energies are electronic, with no zero-point energy unless they say so. Against 9 binding energies of H, O and small molecules on Ru, Rh and Ir, derived from measurements, the mean absolute error was 0.33 eV (29% of the mean size) in rev-vdW-DF2, 0.49 (43%) in r²SCAN+rVV10, 0.33 (29%) in optB88-vdW and 0.29 (25%) in RPBE. In rev-vdW-DF2, all of them were too strong. RPBE's error is mostly that of NH₃ and two alkanes, which it binds too weakly or not at all. In rev-vdW-DF2, 7 differences between them of over 0.2 eV (0.61 on average) were 25% off, and 100% had the right sign. So rev-vdW-DF2 missed our pass mark (0.2 eV and 25%, with differences under 50% off and 85% right in sign). Trends between faces are barely tested. No measured case had a halogen, a precursor or a large ligand, or was on Mo or a compound."], "members": [{"member": "C49-TiSi₂(021)", "rev-vdW-DF2": -0.79, "optB88-vdW": -0.67, "RPBE": -0.58}, {"member": "C54-TiSi₂(111)", "rev-vdW-DF2": -0.12, "r²SCAN+rVV10": -0.03, "optB88-vdW": -0.02, "RPBE": 0.08}, {"member": "C54-TiSi₂(131)", "rev-vdW-DF2": -0.49, "r²SCAN+rVV10": -0.42, "optB88-vdW": -0.55, "RPBE": -0.51}, {"member": "CoSi(100)", "rev-vdW-DF2": 0.2, "r²SCAN+rVV10": 0.21, "optB88-vdW": 0.17, "RPBE": 0.13}, {"member": "CoSi₂(110)", "rev-vdW-DF2": -0.66, "r²SCAN+rVV10": -0.94, "optB88-vdW": -0.53, "RPBE": -0.73}, {"member": "CoSi₂(111)", "rev-vdW-DF2": -0.34, "r²SCAN+rVV10": -0.6, "optB88-vdW": -0.17, "RPBE": -0.35}, {"member": "CsCl-type RuSi(110)", "rev-vdW-DF2": -0.25, "r²SCAN+rVV10": -0.3, "optB88-vdW": -0.16, "RPBE": -0.02}, {"member": "Cu(111)", "rev-vdW-DF2": -0.42, "r²SCAN+rVV10": -0.59, "optB88-vdW": -0.39, "RPBE": -0.33}, {"member": "HfSi(210)", "rev-vdW-DF2": 0.02, "r²SCAN+rVV10": 0.01, "optB88-vdW": -0.08, "RPBE": -0.1}, {"member": "IrSi(011)", "rev-vdW-DF2": 0.1, "r²SCAN+rVV10": 0.09, "optB88-vdW": 0.09, "RPBE": -0.09}, {"member": "MnP-type RhSi(011)", "rev-vdW-DF2": 0.03, "r²SCAN+rVV10": 0.06, "optB88-vdW": 0.05, "RPBE": 0.07}, {"member": "Mo(321)", "rev-vdW-DF2": -2.05, "r²SCAN+rVV10": -2.23, "optB88-vdW": -1.95, "RPBE": -1.67}, {"member": "Mo₃Si(110)", "rev-vdW-DF2": -0.19, "r²SCAN+rVV10": -0.25, "optB88-vdW": -0.15, "RPBE": -0.19}, {"member": "Mo₅Si₃(110)", "rev-vdW-DF2": -0.65, "r²SCAN+rVV10": -0.71, "optB88-vdW": -0.6, "RPBE": -0.47}, {"member": "NbSi₂(10-12)", "rev-vdW-DF2": -0.71, "r²SCAN+rVV10": -0.8, "optB88-vdW": -0.7, "RPBE": -0.61}, {"member": "NiSi(010)", "rev-vdW-DF2": -0.34, "r²SCAN+rVV10": -0.33, "optB88-vdW": -0.28, "RPBE": -0.31}, {"member": "NiSi(111)", "rev-vdW-DF2": -0.93, "r²SCAN+rVV10": -1.16, "RPBE": -0.89}, {"member": "NiSi₂(111)", "rev-vdW-DF2": -0.34, "r²SCAN+rVV10": -0.36, "optB88-vdW": -0.37, "RPBE": -0.31}, {"member": "PtSi(011)", "rev-vdW-DF2": -0.41, "r²SCAN+rVV10": -0.54, "optB88-vdW": -0.37, "RPBE": -0.4}, {"member": "TaSi₂(10-12)", "note": "I* moves an atom of the slab by 1.39 Å, so it doesn't simply lie on the face as that was cut.", "rev-vdW-DF2": -0.61, "r²SCAN+rVV10": -0.65, "optB88-vdW": -0.62, "RPBE": -0.34}, {"member": "TiSi(210)", "rev-vdW-DF2": 0.13, "r²SCAN+rVV10": 0.15, "optB88-vdW": 0.1, "RPBE": 0.17}, {"member": "Ti₅Si₃(0001)", "note": "SiHI* has no spin in r²SCAN+rVV10, which would make the slab a stronger magnet. Its energy includes rev-vdW-DF2's change with spin less the clean slab's, of -0.01 eV. SiHI* had the program's warning on its electronic state: unconfirmed state. I* has no spin in r²SCAN+rVV10, which would make the slab a stronger magnet. Its energy includes rev-vdW-DF2's change with spin less the clean slab's, of -0.03 eV. I* had the program's warning on its electronic state: unconfirmed state. SiH* has no spin in r²SCAN+rVV10, which would make the slab a stronger magnet. Its energy includes rev-vdW-DF2's change with spin less the clean slab's, of -0.01 eV. SiH* had the program's warning on its electronic state: unconfirmed state.", "rev-vdW-DF2": -1.07, "r²SCAN+rVV10": -1.12, "optB88-vdW": -1.03, "RPBE": -0.88}, {"member": "ZrSi₂(021)", "rev-vdW-DF2": -0.95, "r²SCAN+rVV10": -1.05, "optB88-vdW": -0.89, "RPBE": -0.75}, {"member": "hexagonal MoSi₂(10-11)", "note": "SiHI* moves an atom of the slab by 0.79 Å, so it doesn't simply lie on the face as that was cut. I* moves an atom of the slab by 0.85 Å, so it doesn't simply lie on the face as that was cut.", "rev-vdW-DF2": -0.6, "r²SCAN+rVV10": -0.71, "optB88-vdW": -0.5, "RPBE": -0.58}, {"member": "tetragonal MoSi₂(110)", "rev-vdW-DF2": -0.47, "r²SCAN+rVV10": -0.62, "optB88-vdW": -0.49, "RPBE": -0.55}, {"member": "tetragonal MoSi₂(112)", "note": "SiH* moves distant atoms of the slab by up to 0.42 Å, so its energy may include a change of the face itself.", "rev-vdW-DF2": -0.33, "r²SCAN+rVV10": -0.4, "optB88-vdW": -0.25, "RPBE": -0.38}, {"member": "tetragonal WSi₂(112)", "rev-vdW-DF2": -0.31, "r²SCAN+rVV10": -0.36, "optB88-vdW": -0.3, "RPBE": -0.34}, {"member": "δ-Ni₂Si(100)", "rev-vdW-DF2": -0.4, "r²SCAN+rVV10": -0.48, "optB88-vdW": -0.4, "RPBE": -0.45}]}, {"quantity": "the barrier, as the rise from the reactants to the highest of them, the top and the products, in eV", "methods_and_checks": ["Plane-wave PAW DFT. rev-vdW-DF2 made the structures and vibrations, from starts that learned potentials proposed, and r²SCAN+rVV10, optB88-vdW and RPBE are single points on those structures. optB88-vdW is close kin to rev-vdW-DF2, so their agreement shows little, and RPBE has no dispersion, so it binds large fragments too weakly. A star marks what is adsorbed. Each fragment is alone in its cell on a clean face, where a film that grows is crowded and rough. Energies are electronic, with no zero-point energy unless they say so. Against 15 barriers of small molecules on Ru, Rh, Ir and NiAl, derived from measurements (three are those of functionals that match molecular beams, one of them RPBE), the mean absolute error was 0.41 eV (46% of the mean size) in rev-vdW-DF2, 0.50 (55%) in r²SCAN+rVV10, 0.35 (39%) in optB88-vdW and 0.16 (18%) in RPBE. On average rev-vdW-DF2 put the 7 from the gas 0.56 eV (77%) too low, the 5 splittings on the surface 0.29 eV (31%) too low and the 3 recombinations 0.28 eV (22%) too high. In rev-vdW-DF2, 29 differences between them of over 0.2 eV (0.87 on average) were 58% off, and 86% had the right sign. So rev-vdW-DF2 missed our pass mark (0.2 eV and 25%, with differences under 50% off and 85% right in sign). RPBE met it. Trends between faces are barely tested. No measured case had a halogen, a precursor or a large ligand, or was on Mo or a silicide."]}]}